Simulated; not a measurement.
{"formula": "CrFeIr", "space_group": "P-6m2", "property": "Bader charges", "method": {"name": "r²SCAN, with Bader's analysis of the density", "program": "our DFT code", "known_error": "In our tests on over 100 crystals, our DFT code's and VASP's mean charges of an element differed by 0.01 e in the median, and by about 0.3 e at most, in perchlorates, where our DFT code's match a calculation with all the electrons."}, "notes": ["A Bader charge is not an oxidation state: in a salt it's usually smaller, and in an alloy it also counts how the atoms share the space.", "Our own script averages the atoms' charges, and gives any maximum of the density on a bond between two like atoms of a non-metal or metalloid to those atoms.", "Electrons between the atoms, as in an electride, count as an atom's unless the density has a maximum there.", "The values leave out spin–orbit coupling.", "The remaining notes are on the crystal's structure and ground state.", "r²SCAN puts the magnetic metals Cr, Fe and Co too low in energy beside many of their compounds, so one that has been made can seem unstable, most of all where that element is among its competing phases.", "r²SCAN can give a metal moments that are too large, or that the real one lacks, and can choose the wrong order.", "r²SCAN's large moments on Cr made several metals' volumes over 5% too large in our tests."], "values": {"mean_charges_e": {"Cr": 0.78, "Fe": 0.35, "Ir": -1.13}, "mean_basin_volumes_Å3": {"Cr": 9.9, "Fe": 10.7, "Ir": 18.4}}, "structure": {"cell": {"a": 4.137, "c": 2.636}, "sites": [["Cr", "1a", 0, 0, 0], ["Fe", "1c", "1/3", "2/3", 0], ["Ir", "1f", "2/3", "1/3", 0.5]], "relaxed_in": "r²SCAN", "starting_structure": "a calculated one from the Alexandria database"}, "ground_state": {"method": "r²SCAN", "program": "our DFT code", "energy_above_hull_meV_per_atom": 88, "magnetic_order": "antiferromagnetic"}, "run_times": {"this_property": ["Our DFT code, r²SCAN single point with Bader charges (6 atoms, 1,440 k-points, spin-polarised): 53 s on 4 vCPUs (AMD EPYC)."]}}